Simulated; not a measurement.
{"formula": "Sr3Ta4O12", "space_group": "Im-3", "property": "surface energy and work function", "of": {"face": "(3 1 0)", "terminations": ["SrTa2O2, with 2 O at 0.54 Å beneath it as cut", "2 O, with 2 O at 0.09 Å and Sr2Ta2O2 at 0.72 Å beneath it as cut"]}, "method": {"name": "r²SCAN on a slab", "program": "dft", "known_error": "In our r²SCAN tests, work functions were 0.2 eV too low on average and up to 0.7 (37 faces of 16 crystals), and five elements' mean surface energies within 21% of measurement; compounds' are untested."}, "notes": ["The surface stress is rough: in our test on one face of a metal, it went from 0.8 to 1.9 N/m with the mesh and the thickness.", "The cut breaks 20.8 Sr–O (2.76 to 2.89 Å) and 7.9 Ta–O (2.00 Å) bonds per nm², for the two new faces together.", "The slab's two sides differ, so its energy and stress are their means, and any pair of numbers is in the order of the terminations.", "The slab is bare and stoichiometric. A learned potential (PET-OMat) chose its cut and starting positions, from which r²SCAN relaxed it, with its middle held. A reconstruction may have been missed, and no other thickness was tried.", "The values leave out spin–orbit coupling."], "caution": "Some of these results are doubtful; see the notes after them.", "values": {"mean_surface_energy_J_per_m2": 1.28, "work_function_eV": [2.56, 3.08], "mean_tensile_surface_stress_averaged_over_directions_N_per_m": 2.3, "outer_atoms_move_out_from_slab_middle_A": [{"O": -0.24, "Ta": -0.34, "Sr": -0.28}, {"O": 0.14}]}, "structure": {"cell": {"a": 7.988}, "sites": [["Sr", "6b", 0, 0.5, 0.5], ["Ta", "8c", 0.25, 0.25, 0.25], ["O", "24g", 0, 0.2496, 0.2619]], "relaxed_in": "r²SCAN", "starting_structure": "a calculated one from the Alexandria database", "slab": {"atoms": 95, "thickness_A": 12.6, "surface_cell": {"a": 7.99, "b": 13.25, "gamma": 107.5}}}, "ground_state": {"method": "r²SCAN", "program": "dft", "energy_above_hull_meV_per_atom": 26, "magnetic_order": "none"}, "notes_on_the_results": {"notes": ["Relaxing moves O atoms by up to 1.1 Å, so the values are of a face that has rearranged, and may no longer end as it was cut.", "Another cut of this face gives 1.34 J/m², as the mean of its two sides."]}, "run_times": {"this_property": ["The learned potential PET-OMat, first guess at the structure, which DFT may not use (19 atoms): 11 s on 4 vCPUs (AMD EPYC).", "The learned potential PET-OMat, screening and relaxations of candidate slabs, 4 runs: from 95 s (at most 112 atoms, 1 face) to 4.5 min (at most 112 atoms, 7 faces) on 16 vCPUs (AMD EPYC), summing to 11 min.", "r²SCAN relaxation in a fixed cell, 2 runs (cell with vacuum): 48 s (57 atoms, 25 k-points, 7 steps) and 3.9 min (95 atoms, 15 k-points, 8 steps) on 16 vCPUs.", "r²SCAN single point, 2 runs (49 k-points, cell with vacuum): 5 s (57 atoms) and 9 s (95 atoms) on one H100 GPU.", "r²SCAN single point, 2 runs (19 atoms): 1.8 min (833 k-points) and 3.9 min (1,274 k-points) on 4 vCPUs.", "r²SCAN relaxation in a fixed cell, 3 runs (cell with vacuum): from 71 s (38 atoms, 36 k-points, 9 steps) to 6.2 min (95 atoms, 15 k-points, 11 steps) on 16 vCPUs (AMD EPYC), summing to 10 min.", "r²SCAN single point, 5 runs: from 52 s (38 atoms, 64 k-points, cell with vacuum) to 5.0 min (95 atoms, 35 k-points, cell with vacuum) on 16 vCPUs (AMD EPYC), summing to 9.3 min.", "Together these used 9.8 vCPU-hours and 14 s of an H100.", "These runs were for 5 cuts of its faces together."]}}